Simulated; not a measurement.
{"formula": "LaGaO3", "space_group": "Imma", "property": "Seebeck coefficient against doping and temperature", "of": {"carriers": "holes"}, "method": {"name": "Boltzmann equation at a constant relaxation time, on r²SCAN's bands with spin–orbit coupling", "program": "The DFT code and BoltzTraP2 26.3.1", "known_error": "In our only tests with gaps over 1 eV in r²SCAN, on three oxides and TiCoSb, whose gaps reach 2.2 eV, it fell short of all 14 measured coefficients, typically by a third."}, "notes": ["BoltzTraP2 interpolated the bands from 441 k-points that symmetry leaves distinct, and misses further points near the edges by about 2 meV.", "Each mass is that of one parabolic band with as many holes and the same conductivity or Seebeck coefficient.", "The values without an axis are for grains of all orientations side by side.", "While one sign of carrier conducts, the coefficient depends on how the relaxation time changes with energy, and not on its length. The second set of values has scattering in proportion to the density of states, which in doped crystals missed measurements by more, nearly always falling short, and sometimes had the wrong sign.", "Doping only moves the Fermi level in the static crystal's bands, which is crude at 10²¹ per cm³. Phonon drag and polarons are left out, and whether the crystal can be so doped or so heated isn't calculated.", "The remaining notes are on the crystal's structure and ground state.", "A measured crystal that otherwise matches it is reported with a distortion to a lower symmetry, which the calculated one lacks.", "The gap in r²SCAN is typically 20 to 30% too narrow, by our tests."], "caution": "Some of these results are doubtful; see the notes after them.", "values": {"net_doping_per_cm3": [1e+18, 1e+19, 1e+20, 1e+21], "seebeck_coefficient_microvolt_per_K": {"300 K": [740, 542, 348, 175], "600 K": [829, 631, 433, 238], "900 K": [869, 671, 473, 275]}, "seebeck_coefficient_with_scattering_by_density_of_states_microvolt_per_K": {"300 K": [614, 417, 230, 98], "600 K": [753, 555, 359, 180], "900 K": [818, 620, 422, 231]}, "seebeck_coefficient_by_axis_microvolt_per_K": {"a": {"300 K": [758, 560, 364, 181], "600 K": [833, 635, 437, 240], "900 K": [868, 670, 471, 273]}, "b": {"300 K": [725, 528, 336, 172], "600 K": [827, 629, 431, 238], "900 K": [872, 674, 476, 279]}, "c": {"300 K": [726, 528, 336, 167], "600 K": [825, 627, 429, 236], "900 K": [868, 670, 472, 275]}}, "conductivity_over_relaxation_time_1e18_per_ohm_m_s": {"300 K": [0.017, 0.17, 1.7, 16], "600 K": [0.014, 0.14, 1.4, 13], "900 K": [0.012, 0.12, 1.2, 11]}, "conductivity_over_relaxation_time_by_axis_1e18_per_ohm_m_s": {"a": {"300 K": [0.022, 0.22, 2.2, 23], "600 K": [0.02, 0.2, 2.0, 19], "900 K": [0.017, 0.17, 1.7, 16]}, "b": {"300 K": [0.013, 0.13, 1.3, 12], "600 K": [0.01, 0.1, 1.0, 9.8], "900 K": [0.0086, 0.086, 0.86, 8.3]}, "c": {"300 K": [0.015, 0.15, 1.5, 14], "600 K": [0.012, 0.12, 1.2, 11], "900 K": [0.0096, 0.096, 0.96, 9.2]}}, "fermi_level_below_the_valence_band_top_eV": {"300 K": [-0.14, -0.08, -0.02, 0.06], "600 K": [-0.36, -0.24, -0.12, 0.01], "900 K": [-0.6, -0.42, -0.24, -0.06]}, "conductivity_mass_in_electron_masses": {"300 K": [1.7, 1.7, 1.7, 1.7], "600 K": [2.0, 2.0, 2.0, 2.1], "900 K": [2.4, 2.4, 2.4, 2.5]}, "seebeck_mass_in_electron_masses": {"300 K": [6.7, 6.8, 6.9, 7.7], "600 K": [6.7, 6.7, 6.7, 6.6], "900 K": [6.1, 6.1, 6.1, 6.0]}, "highest_power_factor_over_relaxation_time_1e10_W_per_m_K2_s": {"300 K": 50, "600 K": 76, "900 K": 85}, "doping_at_that_power_factor_per_cm3": {"300 K": 1e+21, "600 K": 1e+21, "900 K": 1e+21}, "seebeck_coefficient_at_that_power_factor_microvolt_per_K": {"300 K": 175, "600 K": 238, "900 K": 275}, "gap_of_these_bands_eV": 4.19}, "structure": {"cell": {"a": 5.487, "b": 7.759, "c": 5.539}, "sites": [["La", "4e", 0, 0.25, 0.4943], ["Ga", "4a", 0, 0, 0], ["O", "4e", 0, 0.25, 0.9273], ["O", "8g", 0.25, 0.0394, 0.25]], "relaxed_in": "r²SCAN", "starting_structure": "a calculated one from the Materials Project"}, "ground_state": {"method": "r²SCAN", "program": "dft", "energy_above_hull_meV_per_atom": 0, "magnetic_order": "none"}, "notes_on_the_results": {"notes": ["The bands have a gap of 4.19 eV, against a gap of 4.19 eV without spin–orbit coupling. r²SCAN puts empty f bands too low and filled ones too high, so these results would be unreliable if the narrow f bands of La lay near a band edge, which this calculation doesn't tell.", "Within 0.3 eV of their top, the valence bands have maxima at the zone-boundary point k = (0.5, 0, 0.5) (2 valleys), at a point near k = (0, 0, 0.62) (2 valleys, 0.02 eV lower), at the zone-boundary point k = (0, 0.5, 0.5) (2 valleys, 0.15 eV lower), at Γ (one valley, 0.17 eV lower) and further off at other points. Here k is in the reciprocal axes of the conventional cell. Valleys with a barrier of under 15 meV between them count as one.", "The highest power factor is sought among the dopings of 10¹⁷ to 10²¹ per cm³ that give the coefficient the carriers' own sign, and leave the Fermi level within 0.5 eV of the gap. At 300, 600 and 900 K it is still rising at one of those limits."]}, "run_times": {"this_property": ["r²SCAN+SOC single point with band energies, 3 runs (10 atoms, 72 k-points): from 9 s (bands at 64 k-points) to 24 s (bands at 286 k-points) on 16 vCPUs (AMD EPYC), summing to 47 s.", "BoltzTraP2, band interpolation and Boltzmann transport (10 atoms, 15 bands, 441 irreducible k-points): 12 s on 4 vCPUs (Intel Xeon).", "BoltzTraP2, band interpolation and search for valleys (10 atoms, 15 bands, 441 irreducible k-points): 4 s on 4 vCPUs (Intel Xeon).", "Together these used 14 vCPU-minutes."]}}